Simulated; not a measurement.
{"formula": "AlN", "crystal": "AlN", "space_group": "P6_3mc", "property": "how much a point defect lowers the lattice thermal conductivity", "of": {"defect": "Li on Al's site", "site": "2b (0.3333, 0.6667, 0.0017)", "charge": 0, "unpaired_electrons": 2, "guest's_distance_from_that_site_in_r²SCAN_Å": 0.18, "masses_amu": {"Li": 6.9, "Al": 27.0}, "1e20_per_cm3_as_percent_of_the_atoms": 0.1}, "series": ["Defects on Al's site in AlN, at a charge of 0, as scatterers of heat", "Li on Al's site in AlN, at each charge, as a scatterer of heat", "Li on Al's site in different crystals, at a charge of 0, as a scatterer of heat"], "method": {"programs": "VASP 6.6.1 for the forces, phono3py 4.13 for three-phonon scattering and the Boltzmann equation, FourPhonon 1.3 for four-phonon scattering, and our own scripts for the sum over the three lowest branches, isotope scattering (by Tamura's formula), relaxations, force constants and T-matrix", "steps": ["The defect's spin and starting structure were taken from a separate search of ours in VASP, among several structures.", "It was relaxed in r²SCAN in supercells of 72 and 192 sites, and from r²SCAN's structure in HSE06 and in PBEsol in 72, each at that method's own lattice constants, with its spin held. Since one k-point can distort a defect in the small supercell, r²SCAN relaxed it there with 3 symmetric ones, and the force that one alone then leaves was taken out of the other two methods' relaxations. Its distances and stretching constants are given for the large supercell in r²SCAN, and for the small one in the other two. ", "In each of those, force constants were calculated for the guest and its first neighbours, and for any far-moved or spin-bearing atoms and their neighbours, by moves of ±0.02 Å, with symmetry used for equivalent atoms. In r²SCAN's small supercell that was done for the nearest 18 atoms, out to about the second neighbours, and every method takes the outer ones' part from there. HSE06 and PBEsol take the change from the small supercell to the large one from r²SCAN. Further out, to about 9 Å, the change in the force constants comes from the defect's strain and the pure crystal's third-order constants.", "Each phonon's rate of scattering is the T-matrix's, which holds to all orders for one defect in an endless crystal (after Mingo and others, 2010). It's averaged over the defect's orientations, multiplied by the concentration, and added to the phonon's other rates. A rate that is given for a frequency is a weighted mean over the phonons within about 12% of it, each scaled to it as the fourth power (or within about 20% and as the square, for the pure crystal's). So near a sharp resonance it can be far from the rate at that very frequency. Mass and bonds interfere, so their separate parts don't add up to the whole. A resonance here is a frequency at which one scattering channel's phase shift rises through an odd multiple of π/2, where that channel scatters as strongly as it can. It may be sharp or very broad, and is counted only if the shift goes on by at least 0.1π before it falls back. The shifts are found with the crystal's spectrum smoothed over about 0.2% of its highest frequency, so a resonance that needs a sharper feature of that spectrum, such as a flat band's edge, isn't counted. In 200 tests on coarser grids of frequencies and wavevectors, 96% gave the same result within 3%. In the others the lowest resonance moved by up to 60%, or was found on only one grid.", "The pure crystal was relaxed in each method, at 0 K and with no thermal expansion. HSE06's was relaxed in r²SCAN with the hybrid's change in the forces and stress added, as found in a supercell of 72 atoms.", "Its harmonic force constants come from moving each atom by ±0.02 Å, in r²SCAN in a supercell of 192 atoms. HSE06's and PBEsol's are those, plus the method's own difference from r²SCAN in 72 atoms. Each supercell has one k-point, away from Γ, and a cutoff of 420 eV. The dipoles' long-range part has VASP's Born charges in PBEsol, and the electronic permittivity in r²SCAN from our DFT code. It's multiplied by 1.01 in HSE06 and 0.92 in PBEsol, as fitted to their distant force constants.", "Its third- and fourth-order constants were fitted to the forces in small, randomly shaken supercells, in r²SCAN and in PBEsol. HSE06 has no fit of its own. It takes r²SCAN's, with the third order multiplied by 0.99, the ratio of the two methods' cubic forces in one shaken supercell.", "The conductivity is the lattice's alone, with three-phonon, four-phonon and natural isotope scattering, and is a mean over directions unless one is named. Relaxation times were summed over a mesh of 10,625 wavevectors, except in the three lowest branches, which our own script summed over 6,000 distinct ones that crowd towards Γ. There the three- and four-phonon rates are interpolated, with the three-phonon ones near Γ calculated on meshes two and four times as fine. For longer waves than were calculated, both are taken to fall as the square of the frequency. What the full solution of the Boltzmann equation adds to the relaxation times' result was taken from a mesh of 2,025 wavevectors, and the tunnelling between branches was added."], "known_error": "This method missed our pass mark against measurements at 300 K. For 11 impurities that give few free carriers, r²SCAN's added thermal resistivity is typically off by a factor of 1.6, either way, where the mark was 1.5. The worst three are off by 2.5 to 3, and the conductivity itself typically by 22%. Of 21 pairs of their samples that differ clearly, 15 are in the right order. A twelfth impurity gave no result. The change in the force constants is cut off beyond the nearest atoms, in every method alike. Against r²SCAN's own forces for a frozen sound wave, on ten dopants, that put the bonds' part of the scattering off by about 10% in the middle of the acoustic band, and by a typical factor of 1.5 (2.7 at worst) at the lowest frequencies tested, either way. Against published calculations of 12 defects, r²SCAN's added resistivity is within 40% for nine. For three shallow dopants it's about two to four times smaller than theirs, which we haven't explained."}, "results": {"r²SCAN": {"mean_conductivity_at_300_K_W_per_m_K": {"pure": 339, "1e17 per cm³": 338, "1e18 per cm³": 331, "1e19 per cm³": 278, "1e20 per cm³": 134, "1e21 per cm³": 39.3}, "defects_per_cm3_that_lower_it_by": {"a tenth": 4.8e+18, "half": 5.9e+19}, "with_1e20_defects_per_cm3": {"fall_at_300_K_percent": 60, "added_thermal_resistivity_at_300_K_m_K_per_kW": 4.5, "conductivity_at_300_K_with_part_of_the_scattering_W_per_m_K": {"the change of mass alone": 280, "the change of the bonds alone": 123}, "other_conductivities_W_per_m_K": {"across c, at 300 K": {"pure": 347, "with_defects": 136}, "along c, at 300 K": {"pure": 324, "with_defects": 132}, "at 200 K": {"pure": 724, "with_defects": 186}, "at 400 K": {"pure": 219, "with_defects": 108}, "at 600 K": {"pure": 129, "with_defects": 78.4}, "with boundaries that limit free paths to 20 nm, at 300 K": {"pure": 36.8, "with_defects": 26.1}, "with boundaries that limit free paths to 100 nm, at 300 K": {"pure": 103, "with_defects": 50.3}, "with boundaries that limit free paths to 1000 nm, at 300 K": {"pure": 227, "with_defects": 83.9}}, "below_which_half_of_the_heat_is_carried_by_relaxation_times_at_300_K": {"frequency_THz": {"pure": 5.4}, "free_path_nm": {"pure": 280}}, "mean_scattering_rates_of_phonons_at_300_K_per_ns": {"2 THz": {"by_their_mass_alone": 0.059, "in_the_pure_crystal": 3.2}, "3 THz": {"by_their_mass_alone": 0.28, "in_the_pure_crystal": 7.0}, "4 THz": {"by_their_mass_alone": 0.86, "in_the_pure_crystal": 13}, "6 THz": {"by_their_mass_alone": 4.1, "in_the_pure_crystal": 32}, "8 THz": {"by_their_mass_alone": 21, "in_the_pure_crystal": 63}, "12 THz": {"by_their_mass_alone": 81}}}, "lowest_resonance": {"frequency_THz": 6.7}, "the_guest's_neighbours": [{"to": "2 N", "distance_Å": 1.93, "stretching_constant_eV_per_Å2": 3.1}, {"to": "1 N", "distance_Å": 2.16, "stretching_constant_eV_per_Å2": 0.7}, {"to": "1 N", "distance_Å": 2.22, "stretching_constant_eV_per_Å2": 0.2}], "Al's_neighbours_in_the_pure_crystal": [{"to": "3 N", "distance_Å": 1.89, "stretching_constant_eV_per_Å2": 9.0}, {"to": "1 N", "distance_Å": 1.9, "stretching_constant_eV_per_Å2": 8.2}], "principal_stiffnesses_against_moving_that_atom_alone_eV_per_Å2": {"Li": [2.6, 4.5, 7.0], "Al in the pure crystal": [20.8, 23.0, 23.0]}}, "HSE06": {"no_result": "In HSE06 an atom moved 0.14 Å from its place in r²SCAN. "}, "PBEsol": {"mean_conductivity_at_300_K_W_per_m_K": {"pure": 308, "1e17 per cm³": 307, "1e18 per cm³": 301, "1e19 per cm³": 254, "1e20 per cm³": 124, "1e21 per cm³": 36.2}, "defects_per_cm3_that_lower_it_by": {"a tenth": 4.9e+18, "half": 6.1e+19}, "with_1e20_defects_per_cm3": {"fall_at_300_K_percent": 60, "added_thermal_resistivity_at_300_K_m_K_per_kW": 4.8, "conductivity_at_300_K_with_part_of_the_scattering_W_per_m_K": {"the change of mass alone": 255, "the change of the bonds alone": 111}, "other_conductivities_W_per_m_K": {"across c, at 300 K": {"pure": 314, "with_defects": 124}, "along c, at 300 K": {"pure": 297, "with_defects": 126}, "at 200 K": {"pure": 644, "with_defects": 169}, "at 400 K": {"pure": 201, "with_defects": 100}, "at 600 K": {"pure": 118, "with_defects": 73.0}, "with boundaries that limit free paths to 20 nm, at 300 K": {"pure": 35.5, "with_defects": 25.5}, "with boundaries that limit free paths to 100 nm, at 300 K": {"pure": 97.6, "with_defects": 49.1}, "with boundaries that limit free paths to 1000 nm, at 300 K": {"pure": 211, "with_defects": 80.8}}, "below_which_half_of_the_heat_is_carried_by_relaxation_times_at_300_K": {"frequency_THz": {"pure": 5.2}, "free_path_nm": {"pure": 260}}, "mean_scattering_rates_of_phonons_at_300_K_per_ns": {"2 THz": {"by_their_mass_alone": 0.069, "in_the_pure_crystal": 3.7}, "3 THz": {"by_their_mass_alone": 0.33, "in_the_pure_crystal": 7.8}, "4 THz": {"by_their_mass_alone": 1.0, "in_the_pure_crystal": 15}, "6 THz": {"by_their_mass_alone": 5.0, "in_the_pure_crystal": 36}, "8 THz": {"by_their_mass_alone": 26, "in_the_pure_crystal": 70}, "12 THz": {"by_their_mass_alone": 92, "in_the_pure_crystal": 180}}}, "lowest_resonance": {"frequency_THz": 5.8}, "the_guest's_neighbours": [{"to": "1 N", "distance_Å": 1.94, "stretching_constant_eV_per_Å2": 2.5}, {"to": "1 N", "distance_Å": 2.08, "stretching_constant_eV_per_Å2": 0.8}, {"to": "2 N", "distance_Å": 2.09, "stretching_constant_eV_per_Å2": 0.6}], "Al's_neighbours_in_the_pure_crystal": [{"to": "3 N", "distance_Å": 1.89, "stretching_constant_eV_per_Å2": 8.8}, {"to": "1 N", "distance_Å": 1.9, "stretching_constant_eV_per_Å2": 7.9}], "principal_stiffnesses_against_moving_that_atom_alone_eV_per_Å2": {"Li": [3.3, 4.8, 6.1], "Al in the pure crystal": [19.6, 21.8, 21.8]}}}, "structure": {"host": {"cell_in_Å": {"r²SCAN": {"a": 3.105, "c": 4.976}, "HSE06": {"a": 3.104, "c": 4.975}, "PBEsol": {"a": 3.113, "c": 4.982}}, "sites_in_r²SCAN": [["Al", "2b", 0.3333, 0.6667, 0.0017], ["N", "2b", 0.3333, 0.6667, 0.3833]], "starting_structure": "a measured one from the Crystallography Open Database"}, "the_guest's_place_in_r²SCAN_as_fractions_of_the_cell": [0.373, 0.687, 0.974], "nearby_atoms_in_r²SCAN_in_Å_from_the_guest_with_x_along_a_and_y_in_the_plane_of_a_and_b": [["Li", 0.0, 0.0, 0.0], ["N", -0.11, 1.86, -0.47], ["N", 1.56, -1.03, -0.47], ["N", -1.81, -1.05, -0.51], ["N", -0.09, -0.06, 2.22], ["Al", 1.46, -0.96, -2.33], ["Al", -0.1, 1.74, -2.32], ["N", -0.09, -0.05, -2.93], ["Al", 3.01, -0.06, 0.14], ["Al", 1.46, 2.63, 0.14], ["Al", -1.64, -0.95, -2.4], ["Al", -1.64, 2.65, 0.14], ["Al", 1.47, -2.75, 0.14], ["Al", -0.09, 1.78, 2.61], ["Al", 1.5, -0.97, 2.61], ["Al", -3.23, -0.02, 0.16], ["Al", -1.63, -2.79, 0.16], ["Al", -1.68, -0.97, 2.63]]}, "notes": {"on all the methods": ["These values are for this defect alone, spread at random, with no clusters or precipitates. The higher concentrations may be far more than the crystal can dissolve.", "Scattering by the defect's spin, or by its hopping between equivalent distortions, is left out.", "In r²SCAN the defect has less symmetry in the small supercell than in the large one. So where HSE06 and PBEsol split neighbours or stiffnesses that are alike in r²SCAN, that's probably their small supercell's doing.", "Spin–orbit coupling is left out.", "In r²SCAN, the added resistivity at 1e20 per cm³ changes by 1.9% without the finest mesh of wavevectors, by relaxation times, and by 24% if the second neighbours' own force constants come from the strain alone. So the change in the bonds reaches far, and some of it probably lies beyond the atoms that were moved.", "The pure crystal's own force constants and scattering rates were calculated once beforehand, in 203 core-hours, which the runs below leave out."], "on PBEsol": ["Its highest filled level lies only 0.19 eV below the lowest empty one of that spin. The force constants are sensitive to that gap, and phonons may also scatter by exciting the electrons, which is left out."]}, "run_times": ["r²SCAN relaxation in VASP, 5 runs (72 to 192 atoms): 407 to 2,290 s each on 32 vCPUs (AMD EPYC, Intel Xeon).", "r²SCAN relaxation in VASP (72 atoms): 177 s on 16 vCPUs (AMD EPYC).", "r²SCAN force constants in VASP, 4 runs (72 atoms): 1,101 to 2,547 s each on 16 vCPUs (AMD EPYC).", "the change in the force constants, and the supercell's stability, 4 runs: 1 to 3 s each on 4 vCPUs (AMD EPYC, Intel Xeon).", "r²SCAN force constants in VASP, 8 runs (192 atoms): 1,838 to 3,611 s each on 32 vCPUs (AMD EPYC, Intel Xeon).", "the T-matrix, and the Boltzmann equation in phono3py, 3 runs: 200 to 332 s each on 16 vCPUs (AMD EPYC, Intel Xeon).", "the scattering's phase shifts, for any resonances, 3 runs: 70 to 73 s each on 16 vCPUs (Intel Xeon).", "HSE06 relaxation in VASP, 3 runs (72 atoms): 1,237 to 1,617 s each on 16 vCPUs (AMD EPYC, Intel Xeon).", "HSE06 single point, with the orbitals' phases, in VASP (72 atoms): 353 s on 16 vCPUs (Intel Xeon).", "HSE06 force constants in VASP, 6 runs (72 atoms): 1,273 to 2,186 s each on 16 vCPUs (AMD EPYC, Intel Xeon).", "PBEsol relaxation in VASP (72 atoms): 575 s on 16 vCPUs (AMD EPYC).", "PBEsol force constants in VASP (72 atoms): 1,333 s on 16 vCPUs (AMD EPYC)."]}